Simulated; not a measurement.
{"formula": "Ba2RhIn", "space_group": "Amm2", "property": "plasma frequency and Fermi velocity", "method": {"name": "r²SCAN", "program": "The DFT code and BoltzTraP2 26.3.1", "known_error": "In our tests on 28 metals, its plasma frequencies missed the measured ones by 13% in the median and were mostly too high, most of all in the magnets Fe and FeSn, at 1.7 and 2.6 times the measured."}, "notes": ["BoltzTraP2 interpolated the bands from 240 irreducible k-points. The sums over the Fermi surface are at 300 K, without spin–orbit coupling. The plasma frequency is Drude's, unscreened. All electrons are taken to have one mean free path λ, which isn't calculated. Correlations that make electrons heavier are left out."], "caution": "The crystal's structure or ground state is in some doubt; see the notes after the results.", "structure": {"cell": {"a": 4.791, "b": 4.79, "c": 12.646}, "sites": [["Ba", "2a", 0, 0, 0], ["Ba", "2b", 0.5, 0, 0.2717], ["Rh", "2a", 0, 0, 0.6682], ["In", "2b", 0.5, 0, 0.5728]], "relaxed_in": "r²SCAN", "starting_structure": "a calculated one from the Alexandria database"}, "values": {"plasma_frequency_eV": 2.41, "rms_fermi_velocity_1e5_m_per_s": 4.09, "resistivity_times_mean_free_path_1e-16_ohm_m2": 37.3, "lowest_plasma_frequency_eV": 1.52, "highest_plasma_frequency_eV": 2.83, "resistivity_times_mean_free_path_along_best_axis_1e-16_ohm_m2": 27.5, "resistivity_times_mean_free_path_along_worst_axis_1e-16_ohm_m2": 66.1}, "ground_state": {"method": "r²SCAN", "program": "dft", "energy_above_hull_meV_per_atom": 60, "magnetic_order": "none"}, "notes_on_the_results": {"notes": ["The plasma frequency is 2.83 eV along b, 2.65 along a and 1.52 along c, with a root mean square of 2.41. On their own k-mesh, these sums have 0.48 states per eV and atom at the Fermi level.", "The resistivity times λ is 27.5 × 10⁻¹⁶ Ω m² along b, 34.5 along a and 66.1 along c, with a harmonic mean of 37.3.", "The remaining notes are on the crystal's structure and ground state.", "Another structure of this formula, one from Alexandria in space group Cm, lies 38 meV per atom below the crystal."]}, "run_times": {"this_property": ["r²SCAN single point with band energies, 3 runs (4 atoms, 288 k-points): from 31 s (bands at 99 k-points) to 43 s (bands at 320 k-points) on 4 vCPUs (Intel Xeon), summing to 1.9 min.", "BoltzTraP2, band interpolation and Boltzmann transport, 2 runs (4 atoms, 3 bands): 3 s (99 irreducible k-points) and 4 s (240 irreducible k-points) on 4 vCPUs (AMD EPYC).", "Together these used 8.1 vCPU-minutes."]}}